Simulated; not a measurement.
{"formula": "SrZn2Ge2", "space_group": "I4/mmm", "property": "Bader charges", "method": {"name": "r²SCAN, with Bader's analysis of the density", "program": "our DFT code", "known_error": "In our tests on over 100 crystals, our DFT code's and VASP's mean charges of an element differed by 0.01 e in the median, and by about 0.3 e at most, in perchlorates, where our DFT code's match a calculation with all the electrons."}, "notes": ["A Bader charge is not an oxidation state: in a salt it's usually smaller, and in an alloy it also counts how the atoms share the space.", "Our own script averages the atoms' charges, and gives any maximum of the density on a bond between two like atoms of a non-metal or metalloid to those atoms.", "Electrons between the atoms, as in an electride, count as an atom's unless the density has a maximum there.", "The remaining notes are on the crystal's structure and ground state.", "A crystal with this formula and space group has been made, but this one began from another, predicted structure, and needn't have the same arrangement of atoms."], "caution": "The crystal's structure or ground state is in some doubt; see the notes after the results.", "values": {"mean_charges_e": {"Sr": 1.39, "Zn": -0.14, "Ge": -0.56}, "mean_basin_volumes_Å3": {"Sr": 19.1, "Zn": 18.2, "Ge": 23.5}}, "structure": {"cell": {"a": 4.411, "c": 10.539}, "sites": [["Sr", "2a", 0, 0, 0], ["Zn", "4e", 0, 0, 0.3828], ["Ge", "4d", 0, 0.5, 0.25]], "relaxed_in": "r²SCAN", "starting_structure": "a calculated one from the Alexandria database"}, "ground_state": {"method": "r²SCAN", "program": "our DFT code", "energy_above_hull_meV_per_atom": 81, "magnetic_order": "none"}, "notes_on_the_results": {"notes": ["The remaining notes are on the crystal's structure and ground state.", "The crystal lies 81 meV per atom above another structure of this formula, one built by analogy with a form of SrZn₂Sn₂, in space group P4/nmm."]}, "run_times": {"this_property": ["Our DFT code, r²SCAN single point with Bader charges (5 atoms, 864 k-points): 14 s on 4 vCPUs (AMD EPYC)."]}}